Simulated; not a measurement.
{"property": "hyperfine couplings of a paramagnetic defect, as ESR and ENDOR would see them", "host": "α-Al₂O₃", "formula": "Al2O3", "defect": "an interstitial O", "symbol": "O_i", "charge": 2, "spin_S": "1", "method": "Every coupling is calculated by DFT, and not measured, in the plane-wave PAW program VASP 6.6.1 (a patched build), with the tensors as in Szász, Hornos, Marsman and Gali (Phys. Rev. B 88, 075202). Each is under its method's name: the screened hybrid HSE06; DD-PBE0, an unscreened hybrid with a share of 1/ε∞ = 0.322 of exact exchange (with ε∞ from r²SCAN in our DFT code); the meta-GGA r²SCAN; or the GGA PBEsol. With less exact exchange a trapped carrier tends to spread further. The cell has 190 sites, on r²SCAN's lattice from our DFT code, with the Γ point alone, a cutoff of 400 eV and the PAW files Al_GW and O. The starting structure and the spin came from an earlier search over sites, shapes and spins, in r²SCAN and HSE06 in our DFT code. HSE06 relaxed it at that spin, aiming at forces under 0.05 eV/Å. Each method was then made self-consistent at that one structure and spin, from HSE06's orbitals. The contact term includes VASP's perturbative term for the core's polarisation at O, which VASP finds with a GGA's potential in every method. It leaves out the frozen core's polarisation at Al. No zero-field splitting is given, since this method can't give one for spins on heavier atoms or on separate anions. The calculation is scalar-relativistic, with no spin–orbit coupling, and so has no g shift and no orbital term. It has no vibrations either. Nuclear spins, moments and abundances are from EasySpin's table, after Stone (IAEA INDC(NDS)-0658 and 0650).", "lab_check": "For nuclei other than transition-metal guests' own, the method passed its check against 73 measured couplings of 45 centres: HSE06's median error in a coupling's size was 7%, with 65 within 30%. DD-PBE0's was 7%, r²SCAN's 10% and PBEsol's 19%. HSE06's median error in 16 measured quadrupole couplings' sizes was 8%, and 58 of 71 centres had the point group of their source's model. Signs weren't checked, and many of the measured values were read from abstracts or from others' tables. Another 8 measured centres have no finished calculation.", "known_error": "In tests in HSE06 on a few centres, the largest coupling of the atom with the most spin changed by up to 7% in a cell twice as large (5 centres, in SiC, AlN, Si₃N₄ and HfO₂), by up to 3% with a higher cutoff and finer grids (9 centres), and by under 1% when relaxed further (10). In the first two of those tests, weaker couplings changed by up to 11% and 6%. All of those were at the Γ point. For five more centres in smaller cells of InGaZnO₄, In₂O₃ and ZnO, three of them at a mean-value point, the higher cutoff and finer grids changed none by over 4%. In narrower gaps the spin reaches further, and the errors are larger: for Se⁺ in Si, in PBEsol, 512 sites on a mesh changed the nearest Si's coupling by about 20%, and a weaker one by over a factor of two. Each PAW file was tested on a few small radicals or free ions, against all-electron X2C in PySCF in the same functional, with the coupling's operator by our own code. Each isotope below has VASP's error in a for the worst test with s-like spin, and for the worst with pure p or d spin, whose a comes from polarisation alone, where there was such a test. Those errors are percentages of the all-electron HSE06 value, and a positive one lies on the side away from zero. With p or d spin, much of r²SCAN's and PBEsol's difference from HSE06 in a is this error in the core's treatment, so b and the atoms' spins compare the functionals more fairly. The field gradients weren't tested in that way. Quadrupole couplings of B, Zn, Ga, Ge and In may be somewhat off. Searching 61 defects again, with three times the random moves, found a lower state at 7 of their 183 stable charges (4%).", "definitions": "Couplings are for H = S·A·I, with the state's whole spin S, and include the sign of the isotope's magnetic moment. The isotropic part a is the contact term. The axial part b is half of the dipolar principal value of largest size, so an axial tensor has a + 2b along its axis and a − b across it. At g = 2, 28.0 MHz splits a line by 1 mT. Vzz is the electric field gradient's principal value of largest size, and η is |Vxx − Vyy|/|Vzz|. In the methods other than HSE06, b and Vzz are from the principal values whose axes lie nearest to HSE06's. An atom's spin is the net spin, in electrons, of all the space that is nearer to it than to any other atom, so a vacancy's is shared among its neighbours. The parts by angular momentum are those within its PAW sphere, which misses much of a diffuse orbital and can take in some of a neighbour's. Places are in Å from the defect's middle. They and the axes are in the Cartesian frame of the primitive cell below. A small v is a vacancy.", "notes": ["The search met a lower state, at this charge or another, in which the host had rearranged further or another defect had formed. That state wasn't taken as a start.", "Another state, with S = 0, was relaxed too, and in HSE06 lies 0.02 eV above this one, which is too close to tell which is the ground state.", "The quadrupole coupling of Al may be somewhat too small, through its PAW file."], "structure_in_HSE06": {"in_words": "One O lies between the sites, with 1 O at 1.33 Å and 1 Al at 1.87 Å. Of the host's other atoms, these have drawn apart: Al–O from 1.86 to 2.46 Å.", "atoms_as_element_x_y_z_spin": ["O 0.00 0.00 0.00 0.69", "O -1.21 -0.06 -0.56 0.25", "Al 1.04 -0.15 -1.55 0.00", "O -0.09 1.29 1.67 0.63", "O 1.58 1.40 -0.61 0.18", "O -0.03 -1.61 1.63 0.07", "Al -1.84 1.45 0.37 0.00", "O 1.75 -1.55 -0.58 0.02", "Al -1.74 -1.60 0.89 0.00"]}, "spin_on_all_atoms_by_element": {"HSE06": {"Al": -0.01, "O": 2.01}, "DD-PBE0": {"Al": -0.02, "O": 2.02}, "r²SCAN": {"Al": -0.01, "O": 2.0}, "PBEsol": {"Al": 0.02, "O": 1.98}}, "isotopes": {"¹⁷O": {"I": "5/2", "γ/2π_MHz/T": -5.774, "Q_barn": -0.0256, "natural_abundance_percent": 0.038, "tests_on_radicals": {"with s-like spin": {"all_electron_a_in_HSE06_MHz": -275, "VASP's_error_percent": {"HSE06": 3, "r²SCAN": 15, "PBEsol": 6}}, "with pure p spin": {"all_electron_a_in_HSE06_MHz": -58.8, "VASP's_error_percent": {"HSE06": 5, "r²SCAN": 69, "PBEsol": 19}}, "VASP's_error_in_b_in_HSE06_percent": 2}}, "²⁷Al": {"I": "5/2", "γ/2π_MHz/T": 11.103, "Q_barn": 0.1466, "natural_abundance_percent": 100.0, "tests_on_radicals": {"with s-like spin": {"all_electron_a_in_HSE06_MHz": 640, "VASP's_error_percent": {"HSE06": -1, "r²SCAN": -5, "PBEsol": 0}}, "with pure p spin": {"all_electron_a_in_HSE06_MHz": -118, "VASP's_error_percent": {"HSE06": 4, "r²SCAN": 11, "PBEsol": -4}}, "VASP's_error_in_b_in_HSE06_percent": 0}}}, "about_the_shells": "No symmetry was imposed on the runs. The approximate point group has those of the crystal's operations that keep the nearby atoms within 0.07 Å (0.2 Å in a flexible network, if its bonds match), and the main spins and their couplings within 15%, in HSE06 or on a mesh if one was run. Spins and tensors are averaged over it, since the supercell and its k-point often have less symmetry than the defect. Where they split like nuclei by more than that, the group found is too low. A shell is the nuclei of one element that lie about as far from the defect's middle and whose principal values match within about 5% of the largest, by symmetry or by chance. Its values are their mean, and its place, neighbours and axis are those of one of them. Only the defect's own atoms, those with the most spin and the most strongly coupled are given, and none that lies nearly as close to the defect's image in the next cell. The values are for one frozen structure, whose spin can be gathered on fewer atoms than ESR finds. A real centre that hops or tunnels between like distortions shows their average, and one on another of the host's sites may differ.", "approximate_point_group": "C1", "shells": [{"nucleus": "¹⁷O", "count": 1, "role": "the defect's own and the one with the most spin in HSE06", "place_Å": "0.00 0.00 0.00", "neighbours": "1 O at 1.33 Å and 1 Al at 1.87 Å", "spin_on_each_atom": {"HSE06": 0.694, "DD-PBE0": 0.707, "r²SCAN": 0.66, "PBEsol": 0.633}, "spin_in_its_sphere_in_HSE06": {"s": 0.018, "p": 0.635}, "isotropic_a_MHz": {"HSE06": -58.8, "DD-PBE0": -65.4, "r²SCAN": -66.0, "PBEsol": -37.5}, "core's_part_of_a_in_HSE06_MHz": 56.7, "axial_b_MHz": {"HSE06": -36.6, "DD-PBE0": -40.8, "r²SCAN": -30.0, "PBEsol": -25.5}, "principal_values_in_HSE06_MHz": [-132, -53.1, 8.66], "quadrupole_coupling_eQVzz/h_MHz": {"HSE06": -12.3, "DD-PBE0": -12.2, "r²SCAN": -12.9, "PBEsol": -12.6}, "η_in_HSE06": 0.63}, {"nucleus": "¹⁷O", "count": 1, "place_Å": "-0.09 1.29 1.67", "from_the_nearest_atom_with_the_most_spin_Å": 2.11, "neighbours": "4 Al at 1.91 to 2.18 Å and 1 O at 2.11 Å", "spin_on_each_atom": {"HSE06": 0.628, "DD-PBE0": 0.686, "r²SCAN": 0.523, "PBEsol": 0.446}, "spin_in_its_sphere_in_HSE06": {"s": 0.011, "p": 0.534}, "isotropic_a_MHz": {"HSE06": -26.1, "DD-PBE0": -29.3, "r²SCAN": -38.2, "PBEsol": -14.1}, "core's_part_of_a_in_HSE06_MHz": 43.3, "axial_b_MHz": {"HSE06": -51.5, "DD-PBE0": -55.9, "r²SCAN": -43.4, "PBEsol": -36.1}, "principal_values_in_HSE06_MHz": [-129, 25.5, 25.2], "axis_of_b_in_HSE06": "0.04 0.60 0.80", "quadrupole_coupling_eQVzz/h_MHz": {"HSE06": -9.61, "DD-PBE0": -10.9, "r²SCAN": -7.24, "PBEsol": -5.4}, "η_in_HSE06": 0.14}, {"nucleus": "¹⁷O", "count": 1, "place_Å": "-1.21 -0.06 -0.56", "from_the_nearest_atom_with_the_most_spin_Å": 1.33, "neighbours": "1 O at 1.33 Å and 3 Al at 1.88 to 2.18 Å", "spin_on_each_atom": {"HSE06": 0.254, "DD-PBE0": 0.248, "r²SCAN": 0.254, "PBEsol": 0.26}, "spin_in_its_sphere_in_HSE06": {"s": 0.004, "p": 0.215}, "isotropic_a_MHz": {"HSE06": -13.2, "DD-PBE0": -15.2, "r²SCAN": -17.8, "PBEsol": -6.35}, "core's_part_of_a_in_HSE06_MHz": 19.7, "axial_b_MHz": {"HSE06": -20.3, "DD-PBE0": -21.7, "r²SCAN": -17.4, "PBEsol": -15.5}, "principal_values_in_HSE06_MHz": [-53.9, 14.4, -0.17], "axis_of_b_in_HSE06": "0.29 0.75 -0.59", "quadrupole_coupling_eQVzz/h_MHz": {"HSE06": -15.2, "DD-PBE0": -15.5, "r²SCAN": -15.0, "PBEsol": -14.1}, "η_in_HSE06": 0.3}, {"nucleus": "¹⁷O", "count": 1, "place_Å": "1.58 1.40 -0.61", "from_the_nearest_atom_with_the_most_spin_Å": 2.19, "neighbours": "4 Al at 1.87 to 2.02 Å", "spin_on_each_atom": {"HSE06": 0.176, "DD-PBE0": 0.158, "r²SCAN": 0.196, "PBEsol": 0.194}, "spin_in_its_sphere_in_HSE06": {"s": 0.005, "p": 0.155}, "isotropic_a_MHz": {"HSE06": -14.3, "DD-PBE0": -15.7, "r²SCAN": -17.5, "PBEsol": -9.38}, "core's_part_of_a_in_HSE06_MHz": 12.8, "axial_b_MHz": {"HSE06": -15.5, "DD-PBE0": -14.2, "r²SCAN": -17.0, "PBEsol": -16.2}, "principal_values_in_HSE06_MHz": [-45.4, 1.27, 1.1], "axis_of_b_in_HSE06": "0.73 0.59 -0.34", "quadrupole_coupling_eQVzz/h_MHz": {"HSE06": -1.16, "DD-PBE0": -1.1, "r²SCAN": -1.21, "PBEsol": -1.13}, "η_in_HSE06": 0.72}, {"nucleus": "¹⁷O", "count": 1, "place_Å": "-0.03 -1.61 1.63", "from_the_nearest_atom_with_the_most_spin_Å": 2.29, "neighbours": "4 Al at 1.87 to 2.03 Å", "spin_on_each_atom": {"HSE06": 0.075, "DD-PBE0": 0.067, "r²SCAN": 0.092, "PBEsol": 0.097}, "spin_in_its_sphere_in_HSE06": {"s": 0.002, "p": 0.067}, "isotropic_a_MHz": {"HSE06": -6.51, "DD-PBE0": -7.17, "r²SCAN": -8.14, "PBEsol": -4.44}, "core's_part_of_a_in_HSE06_MHz": 5.55, "axial_b_MHz": {"HSE06": -6.85, "DD-PBE0": -6.27, "r²SCAN": -8.13, "PBEsol": -8.11}, "principal_values_in_HSE06_MHz": [-20.2, 0.53, 0.16], "axis_of_b_in_HSE06": "-0.14 -0.67 0.73", "quadrupole_coupling_eQVzz/h_MHz": {"HSE06": 1.77, "DD-PBE0": 1.85, "r²SCAN": 1.53, "PBEsol": 1.47}, "η_in_HSE06": 0.89}, {"nucleus": "²⁷Al", "count": 1, "place_Å": "1.04 -0.15 -1.55", "from_the_nearest_atom_with_the_most_spin_Å": 1.87, "neighbours": "6 O at 1.77 to 1.94 Å", "spin_on_each_atom": {"HSE06": -0.001, "DD-PBE0": -0.002, "r²SCAN": 0.0, "PBEsol": 0.004}, "spin_in_its_sphere_in_HSE06": {"s": -0.002, "p": -0.001, "d": 0.002}, "isotropic_a_MHz": {"HSE06": -11.0, "DD-PBE0": -11.1, "r²SCAN": -8.99, "PBEsol": -5.53}, "axial_b_MHz": {"HSE06": 1.52, "DD-PBE0": 1.46, "r²SCAN": 1.52, "PBEsol": 1.69}, "principal_values_in_HSE06_MHz": [-12.6, -12.4, -7.96], "axis_of_b_in_HSE06": "0.74 -0.01 -0.68", "quadrupole_coupling_eQVzz/h_MHz": {"HSE06": 4.96, "DD-PBE0": 4.97, "r²SCAN": 4.81, "PBEsol": 4.9}, "η_in_HSE06": 0.95}, {"nucleus": "¹⁷O", "count": 1, "place_Å": "-0.89 2.68 3.76", "from_the_nearest_atom_with_the_most_spin_Å": 4.7, "neighbours": "4 Al at 1.83 to 2.04 Å", "spin_on_each_atom": {"HSE06": 0.042, "DD-PBE0": 0.04, "r²SCAN": 0.046, "PBEsol": 0.047}, "spin_in_its_sphere_in_HSE06": {"s": 0.001, "p": 0.038}, "isotropic_a_MHz": {"HSE06": -2.74, "DD-PBE0": -3.21, "r²SCAN": -3.59, "PBEsol": -1.49}, "core's_part_of_a_in_HSE06_MHz": 3.12, "axial_b_MHz": {"HSE06": -3.91, "DD-PBE0": -3.79, "r²SCAN": -4.12, "PBEsol": -3.97}, "principal_values_in_HSE06_MHz": [-10.6, 1.18, 1.17], "axis_of_b_in_HSE06": "-0.41 0.46 0.78", "quadrupole_coupling_eQVzz/h_MHz": {"HSE06": 2.26, "DD-PBE0": 2.28, "r²SCAN": 2.11, "PBEsol": 2.06}, "η_in_HSE06": 0.64}, {"nucleus": "¹⁷O", "count": 1, "place_Å": "-3.09 -1.51 -0.51", "from_the_nearest_atom_with_the_most_spin_Å": 3.48, "neighbours": "4 Al at 1.88 to 2.02 Å", "spin_on_each_atom": {"HSE06": 0.024, "DD-PBE0": 0.021, "r²SCAN": 0.029, "PBEsol": 0.033}, "spin_in_its_sphere_in_HSE06": {"s": 0.001, "p": 0.021}, "isotropic_a_MHz": {"HSE06": -3.18, "DD-PBE0": -3.31, "r²SCAN": -3.81, "PBEsol": -2.64}, "core's_part_of_a_in_HSE06_MHz": 1.71, "axial_b_MHz": {"HSE06": -2.22, "DD-PBE0": -2.02, "r²SCAN": -2.61, "PBEsol": -2.71}, "principal_values_in_HSE06_MHz": [-7.61, -1.03, -0.9], "axis_of_b_in_HSE06": "0.84 0.52 0.16", "quadrupole_coupling_eQVzz/h_MHz": {"HSE06": 2.36, "DD-PBE0": 2.34, "r²SCAN": 2.27, "PBEsol": 2.25}, "η_in_HSE06": 0.56}], "agreement_between_methods": {"about": "Each is against HSE06. The overlap is 1 − Σ|s − s′|/Σ(|s| + |s′|) over all atoms, and is 1 where their spins are the same. The counts and the mean are over the shells above that have a principal value of 5 MHz or more in HSE06, and the mean is of the changes' sizes, in the principal value whose axis lies nearest to that of HSE06's largest.", "DD-PBE0": {"overlap_of_the_atoms'_spins": 0.97, "shells_with_the_same_sign_of_a": "8 of 8", "same_strongest_shell": true, "mean_change_in_the_largest_principal_value_percent": 5}, "r²SCAN": {"overlap_of_the_atoms'_spins": 0.93, "shells_with_the_same_sign_of_a": "8 of 8", "same_strongest_shell": true, "mean_change_in_the_largest_principal_value_percent": 11}, "PBEsol": {"overlap_of_the_atoms'_spins": 0.88, "shells_with_the_same_sign_of_a": "8 of 8", "same_strongest_shell": true, "mean_change_in_the_largest_principal_value_percent": 21}}, "host_crystal": {"space_group": "R-3c", "primitive_cell_Å": ["-4.7596 0.0000 0.0000", "2.3798 -4.1219 0.0000", "-2.3798 1.3740 4.3321"], "supercell_matrix": [[-2, -3, -1], [0, 2, -1], [3, 0, -1]], "nearest_image_Å": 12.7}, "run_times": ["a rough start in PBEsol or PBEsol+U, an HSE06 relaxation, and the couplings in HSE06 and then in the three other methods, in VASP (191 atoms): 6,625 s on 16 vCPUs (AMD EPYC).", "a rough start in PBEsol or PBEsol+U and an HSE06 relaxation of the other state, in VASP (191 atoms): 1,863 s on 16 vCPUs (AMD EPYC)."]}